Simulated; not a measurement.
{"formula": "Zr3C2As", "space_group": "P6_3/mmc", "property": "optical response and colour of a metal", "method": {"name": "r²SCAN", "program": "dft", "known_error": "In our tests on 21 metals, its reflectance near 633 nm missed the measured one by 4 percentage points in the median, but by 19 to 28 in copper, TiN and AuAl₂, and in an earlier test by 38 in VN."}, "notes": ["The spectrum is that of independent particles, without local fields or spin–orbit coupling. The free electrons' damping isn't calculated, but taken as 0.1 eV. The transitions between bands are smeared by 0.1 eV, and their lifetimes, which would smooth peaks and dips, are left out.", "A reflectance is a flat surface's at normal incidence, and the colour is that of its mirror reflection in daylight. They and ε are means over polarisations. The film is free-standing and has that mean ε, and the sunlight is AM1.5G. The sphere is far smaller than the wavelength, and a value for a range is a mean over photon energy.", "The lowest plasmon is taken as the first energy at which ε₁ rises through zero with an ε₂ under 2, or under 5 if that zero is sharp. The strongest peak of energy loss can lie far higher. Over 8 eV ε₁ often grazes zero, so the plasmon can be many eV wide, and another zero could have counted. Its energy hasn't been tested against measurement."], "structure": {"cell": {"a": 3.437, "c": 17.953}, "sites": [["Zr", "2a", 0, 0, 0], ["Zr", "4f", "1/3", "2/3", 0.1437], ["C", "4f", "1/3", "2/3", 0.5773], ["As", "2b", 0, 0, 0.25]], "relaxed_in": "r²SCAN", "starting_structure": "a calculated one from the Open Quantum Materials Database"}, "values": {"unscreened_plasma_energy_of_free_electrons_eV": 4.09, "least_unscreened_plasma_energy_over_polarisations_eV": 2.18, "polarisation_of_plasmon_and_onset": "across c", "lowest_plasmon_eV": 19.57, "interband_onset_eV": null, "reflectance_percent": {"450 nm": 42, "550 nm": 48, "633 nm": 57, "650 nm": 54}, "permittivity_at_633_nm": {"ε1": 6.0, "ε2": 29}, "interband_ε2": {"0.5 eV": 16, "0.75 eV": 9.7, "1 eV": 11, "1.25 eV": 13, "1.5 eV": 17, "2 eV": 27, "3 eV": 12, "5 eV": 8.5}, "colour_CIELAB": {"L*": 76, "a*": 5, "b*": 9, "C*": 10}, "sunlight_absorbed_by_an_opaque_piece_percent": 50, "daylight_through_a_10_nm_film_percent": 26, "width_of_hyperbolic_range_eV": 0.43, "absorption_of_a_small_sphere_in_water_um2_per_um3": {"400 to 700 nm": 15, "700 to 1350 nm": 6.3}, "mean_interband_ε2_from_800_to_2500_nm": 13}, "ground_state": {"method": "r²SCAN", "program": "dft", "energy_above_hull_meV_per_atom": 4, "magnetic_order": "none"}, "notes_on_the_results": {"notes": ["The free electrons' plasma energy is 4.09 eV (4.8 across c and 2.2 along c). The plasmon is given for light polarised across c, where the crystal conducts best. That polarisation's ε₁ first rises through zero at 1.18 eV, but with an ε₂ of 10 that is too damped to count as a plasmon. The lowest zero that is sharp, or has little loss, is the plasmon at 19.57 eV.", "Up to 8 eV, the mean ε₂ of the transitions between bands has a local peak of 29 at 2.0 eV. For light polarised across c, the ε₂ of the transitions between bands is already over 1 at 0.3 eV, the lowest energy that is looked at, so no onset is given. A clear window, in which it stays under 1 just above the plasmon, is looked for only where the plasmon lies under 5 eV.", "Between 0.5 and 5 eV, a small sphere of it in water absorbs with its most prominent peak at 1.14 eV, where its cross-section for each volume is 7.9 μm² per μm³ and ε is −1.2 + 10i for the polarisation that absorbs most. By 5 eV that cross-section has risen further, to 44. The sphere's plasmon needs ε₁ near −3.5 and a small ε₂.", "From 0.48 eV to 0.91 eV the crystal is hyperbolic: ε₁ is negative for one polarisation and positive for another, and in both larger in size than ε₂. The loss matters least at 0.60 eV, where ε is −50 + 26i across c and 19 + 9.0i along c. Its lower end is set by the positive ε₁, and just beyond it ε is 9.8 + 9.9i along c. Its upper end is set by the negative ε₁, and just beyond it ε is −11 + 12i across c."]}, "run_times": {"this_property": ["r²SCAN single point with independent-particle optics (12 atoms, 507 k-points, 146 bands, k·p interpolation between the k-points): 89 s on 4 vCPUs (AMD EPYC)."]}}